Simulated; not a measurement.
{"formula": "Cs2HgIn2Br6", "space_group": "P-1", "property": "orbital make-up of the electronic states", "method": {"name": "r²SCAN+rVV10, with Löwdin's projections of the states", "program": "our DFT code", "known_error": "In our tests on 61 crystals, our DFT code and VASP agreed within 0.05 eV on a centre and 1 point on a share nine times in ten, but another choice of orbitals often changes a share by 10 to 60% of itself, and typically moves a centre by 0.1 eV, or by 0.3 for an early metal's d and 0.7 for a metal's p."}, "notes": ["Our DFT code projects the states on free atoms' orbitals, made orthogonal by Löwdin's method, and our own script averages over energy, so counts and shares are approximate.", "A shell's centre is the mean energy of the middle 80% of its filled states, over all its element's atoms, and its marks are the means around their 10% and 90% points. Its count includes its share of the bonds, so a formally empty shell has one too.", "Energies are from the valence-band top, and states are counted down to −17 eV. A shell may have gaps between its marks, so its centre is a mean and needn't be a level. Weight in a distant band can pull a mark far out, and the centre too.", "The shares of the highest filled and the lowest empty state are means over any states that are degenerate with them. Those within 0.3 eV can differ, since a flatter band nearby can outweigh that state.", "The empty d shell of Cs isn't projected on, so the other atoms' shares take in part of that weight.", "These states are calculated without spin–orbit coupling, which would split Br 4p, Cs 5p, Hg 5d and In 5p.", "The remaining notes are on the crystal's structure and ground state.", "The gap of a halide in r²SCAN+rVV10 is typically 25 to 35% too narrow, by our tests."], "caution": "Some of these results are doubtful; see the notes after them.", "values": {"filled_shells": {"Cs 5p": {"electrons_per_atom": 6.0, "centre_eV": -7.28, "lower_mark_eV": -7.4, "upper_mark_eV": -7.2}, "Hg 5d": {"electrons_per_atom": 10.0, "centre_eV": -4.23, "lower_mark_eV": -4.3, "upper_mark_eV": -4.2}, "In 5s": {"electrons_per_atom": 1.1, "centre_eV": -4.83, "lower_mark_eV": -10.0, "upper_mark_eV": -1.3}, "In 5p": {"electrons_per_atom": 1.5, "centre_eV": null, "lower_mark_eV": null, "upper_mark_eV": -0.9}, "Br 4p": {"electrons_per_atom": 5.5, "centre_eV": -1.73, "lower_mark_eV": -3.4, "upper_mark_eV": -0.7}}, "shares_within_0.3_eV_of_the_valence_band_top_percent": {"Br 4p": 42, "In 5p": 1, "In 5s": 1, "the rest": 55}, "shares_within_0.3_eV_of_the_conduction_band_bottom_percent": {"In 5s": 52, "Br 4p": 33, "In 5p": 7, "the rest": 8}, "shares_of_the_highest_filled_state_percent": {"Br 4p": 48, "In 5p": 3, "In 5s": 2, "the rest": 46}, "shares_of_the_lowest_empty_state_percent": {"In 5s": 50, "Br 4p": 33, "In 5p": 11, "the rest": 7}}, "structure": {"cell": {"a": 6.686, "b": 6.565, "c": 10.079, "alpha": 77.09, "beta": 70.8, "gamma": 83.44}, "sites": [["Cs", "2i", 0.3421, 0.0925, 0.2222], ["Hg", "1a", 0, 0, 0], ["In", "2i", 0.3181, 0.5317, 0.6141], ["Br", "2i", -0.0643, 0.4153, 0.6956], ["Br", "2i", 0.2264, 0.928, 0.6141], ["Br", "2i", 0.6262, 0.582, 0.1344]], "relaxed_in": "r²SCAN+rVV10", "starting_structure": "a calculated one from the Alexandria database"}, "ground_state": {"method": "r²SCAN+rVV10", "program": "our DFT code", "energy_above_hull_meV_per_atom": 79, "magnetic_order": "none"}, "notes_on_the_results": {"notes": ["Part of In 5p lies far down, among the s bands, which pull its lower mark down to −14.2 eV, and can pull its centre too, which comes out at −4.47 eV, so neither is given as a value.", "The highest energy at which Cs 5p holds most of the states is −7.15 eV, and the next band begins 1.55 eV above that.", "The rest of the states lies in shells that aren't named, such as most elements' outer s, or in no orbital, as between the atoms. At the valence-band top it is so large that the named shells are a poor description. Most metals' empty p shells aren't projected on, so their neighbours' counts and shares take in part of that weight.", "The remaining notes are on the crystal's structure and ground state.", "The crystal's relaxation moved far from the starting structure."]}, "run_times": {"this_property": ["Our DFT code, r²SCAN+rVV10 single point with density of states (11 atoms, 48 k-points, 486-point k-mesh for the density of states): 61 s on 16 vCPUs (Intel Xeon)."]}}